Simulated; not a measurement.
{"formula": "RuRh5B4", "space_group": "C2/m", "property": "Mössbauer parameters", "of": {"nucleus": "99Ru"}, "method": {"name": "r²SCAN", "program": "dft", "known_error": "In our tests its isomer shifts missed 11 measured ones by 0.06 mm/s on average, of a range of 1.9."}, "notes": ["The parameters are for atoms at rest. Velocities are for the γ ray of 89.4 keV. The coupling is eQVzz, for the excited level's tabulated quadrupole moment Q of +231 mb (Stone, IAEA, INDC(NDS)-0833, 2021).", "The isomer shift is against Ru metal, from the density at the nucleus by a straight line that is fitted to the measured shifts of 11 sites. Four of those are complex ions, which we calculated in salts of our own choice. We haven't compared this nucleus's calculated couplings with measured ones."], "structure": {"cell": {"a": 13.998, "b": 2.877, "c": 5.616, "beta": 101.08}, "sites": [["Ru", "2a", 0, 0, 0], ["Rh", "2c", 0, 0, 0.5], ["Rh", "4i", 0.325, 0, 0.4195], ["Rh", "4i", 0.3253, 0, 0.9166], ["B", "4i", 0.1309, 0, 0.8118], ["B", "4i", 0.4361, 0, 0.7199]], "relaxed_in": "r²SCAN", "starting_structure": "a calculated one from the Alexandria database"}, "values": {"sites": {"Ru": {"isomer_shift_mm_per_s": -0.3, "quadrupole_coupling_mm_per_s": -0.7, "Vzz_1e21_V_per_m2": -8.98, "asymmetry": 0.06, "Vzz_axis": "at 47° to its shortest bond (to B)"}}}, "ground_state": {"method": "r²SCAN", "program": "dft", "energy_above_hull_meV_per_atom": 47, "magnetic_order": "none"}, "notes_on_the_results": {"notes": ["By Löwdin's projections, Ru's d orbitals hold 7.16 electrons, and dxy + dx²−y² − (dxz + dyz)/2 − dz² is −0.09, with z along the axis of Vzz. These counts move charge from anions to cations, so they compare only between sites with like neighbours, and to about 0.03 electron. A positive imbalance makes Vzz more positive, but uneven p orbitals, which aren't counted, often outweigh it."]}, "run_times": {"this_property": ["r²SCAN single point with electric field gradients, 2 runs (10 atoms): 21 s (1,920 k-points) and 41 s (3,600 k-points) on 16 vCPUs (AMD EPYC).", "r²SCAN single point (10 atoms, 864 k-points): 16 s on 16 vCPUs (AMD EPYC).", "Together these used 21 vCPU-minutes."]}}